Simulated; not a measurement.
{"formula": "TiW4", "space_group": "C2/m", "property": "magnetic moments under pressure", "method": {"name": "r²SCAN, from cells of slightly less and more volume with the shape and atoms relaxed, at 0 K", "program": "dft", "known_error": "In our tests of r²SCAN on three strongly magnetic metals, the net moment's fall with pressure was within 12% of the measured one in two of them, but three times too small in YFe₂, and in 29 crystals whose d ln m/d ln V was 1 or more, another meta-GGA found no magnetic order in half, and typically differed by a factor of two in the rest."}, "notes": ["The values leave out spin–orbit coupling."], "caution": "The crystal's structure or ground state is in some doubt; see the notes after the results.", "structure": {"cell": {"a": 12.998, "b": 4.473, "c": 2.756, "beta": 98.16}, "sites": [["Ti", "2a", 0, 0, 0], ["W", "4i", 0.1994, 0, 0.7912], ["W", "4i", 0.3992, 0, 0.591]], "relaxed_in": "r²SCAN", "starting_structure": "a calculated one from the Alexandria database"}, "values": {"log_moment_slope_with_log_volume": 6.52, "hydrostatic_bulk_modulus_GPa": 268}, "ground_state": {"method": "r²SCAN", "program": "dft", "energy_above_hull_meV_per_atom": 28, "magnetic_order": "antiferromagnetic", "kind_of_order_is_decided_in_this_method": false}, "notes_on_the_results": {"notes": ["With 2% less and more volume (steps of 0.02 in ln V), and the shape and atoms relaxed, in the same magnetic order, the pressure changes by +5.57 and −5.13 GPa, which is a bulk modulus of 268 GPa. Each 1% of volume changes a by 0.35%, b by 0.37% and c by 0.28%, and the angles too.", "The integral of the spin density's size, which is 0.06 μB per atom, changes by −13.77% when squeezed and by +12.33% when stretched, so d ln m/d ln V is 6.52.", "The remaining notes are on the crystal's structure and ground state.", "The crystal lies 28 meV per atom above another structure of this formula, one from our own calculations in space group R-3m.", "The magnetic order is undecided, since the lowest states are too close to rank with confidence. DFT often gives a metal weak moments that the real one lacks, so this one's may not be real."]}, "run_times": {"this_property": ["r²SCAN relaxation in a fixed cell, 11 runs (10 atoms, 630 k-points, spin-polarised): from 30 s (1 step) to 69 s (5 steps) on 16 vCPUs (AMD EPYC), summing to 10 min."]}}